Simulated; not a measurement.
{"formula": "Pb2ZrTiO6", "space_group": "P4mm", "property": "self-trapping of a carrier as a small polaron", "of": {"carrier": "hole"}, "method": {"name": "r²SCAN supercell at one k-point, searched from several distortions in PBEsol, with the carrier's self-interaction avoided by taking its energy from an orbital of the distorted, neutral cell and its forces from a run with a twentieth of it, and corrected for the cell's size", "program": "VASP 6.6.1, with our DFT code for the permittivities, and pydefect 0.10.1 for the correction", "known_error": "In 34 cases in oxides and halides, of which only three were free holes, it agreed with measurement on whether a carrier traps itself."}, "notes": ["A starting distortion around a single atom was calculated for O and Pb, and for no other element.", "Only a few of the crystal's bonds and sites were distorted, so a trap elsewhere isn't ruled out.", "The values leave out spin–orbit coupling.", "The remaining notes are on the crystal's structure and ground state.", "The gap in r²SCAN is typically 20 to 30% too narrow, by our tests.", "With spin–orbit coupling a gap in r²SCAN is usually too narrow, so it needn't be nearer the real one than the gap without."], "values": {"trapping_energy_eV": 0.0}, "structure": {"cell": {"a": 5.646, "c": 4.324}, "sites": [["Pb", "2c", 0.5, 0, 0], ["Zr", "1a", 0, 0, 0.4384], ["Ti", "1b", 0.5, 0.5, 0.4486], ["O", "1a", 0, 0, 0.8948], ["O", "1b", 0.5, 0.5, 0.8516], ["O", "4d", 0.2584, 0.2584, 0.3537]], "relaxed_in": "r²SCAN", "starting_structure": "a calculated one from the Materials Project"}, "ground_state": {"method": "r²SCAN", "program": "our DFT code", "energy_above_hull_meV_per_atom": 21, "magnetic_order": "none"}, "notes_on_the_results": {"notes": ["The supercell has 80 atoms, and its images lie 11.3 Å apart. In that cell, at one mean-value k-point, away from Γ, VASP relaxed six starting distortions with PBEsol, and then with r²SCAN the lowest that stayed localised and the likeliest that didn't. In r²SCAN, at that k-point, the undistorted cell's highest filled orbital is 67% on O and 30% on Pb, counting only what lies within spheres about the atoms.", "No self-trapped hole was found. Held on a single Pb (one with 4 O neighbours), it costs 0.10 eV more than a free hole at the valence-band top, and is on the verge of spreading out. So the trapping energy is given as 0. A large polaron, wider than the cell, isn't ruled out."]}, "run_times": {"this_property": ["Our DFT code, r²SCAN single point (10 atoms, 72 k-points): 4 s on 4 vCPUs (AMD EPYC 9R45).", "Our DFT code, r²SCAN DFPT Γ-point phonons, permittivity and Born charges with their ground state (10 atoms, 72 k-points, further k-points of its own for the field's response): 61 s on 4 vCPUs (Intel Xeon 6975P-C).", "Our DFT code, r²SCAN DFPT Γ-point phonons with their ground state (10 atoms, 250 k-points): 62 s on 4 vCPUs (Intel Xeon 6975P-C).", "pydefect, finite-size charge corrections, 7 runs: 2 to 3 s each on 4 vCPUs (AMD EPYC), summing to 16 s."]}}